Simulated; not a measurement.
{"series": "N adatoms on metals' bcc (100) faces", "what_changes": "the substrate's metal", "about": "These values are gathered from the members' own records, and the series may have further members that aren't given here. A pair of members is compared in the methods that have both. The methods disagree on it if two put it in opposite orders, each by more than any stated margin, and it's otherwise too close to tell if one is within that margin. Signs are counted likewise. A percentage is null where the mean size is within the margin. Agreement between methods doesn't show that they're right.", "quantities": [{"quantity": "barrier for hopping, in the easiest direction, in eV", "methods_and_checks": ["Plane-wave PAW in the DFT code. Sites and paths were searched on a learned potential that was corrected to each member's first method, and were converged in every semilocal one, while any hybrid's values are single points. A barrier for hopping is the highest saddle on the lowest route that was found from the adatom's lowest site to a copy of it, less that site's energy. On flat faces, mostly of metals, r²SCAN+rVV10's barriers have a median error of 26% against 87 measurements, which misses our mark of 20%."], "members": [{"member": "Fe(100)", "RPBE": 1.075, "r²SCAN+rVV10": 1.305}, {"member": "Nb(100)", "note": "Its own record lists a doubt.", "r²SCAN+rVV10": 1.703, "PBEsol": 1.794, "RPBE": 1.577}, {"member": "Mo(100)", "note": "Its own record lists a doubt.", "PBEsol": 1.202, "r²SCAN+rVV10": 1.129, "RPBE": 0.882}, {"member": "Ta(100)", "r²SCAN+rVV10": 1.547, "PBEsol": 1.584, "RPBE": 1.319}, {"member": "W(100)", "note": "Its own record lists a doubt.", "r²SCAN+rVV10": 0.774, "PBEsol": 0.872, "RPBE": 0.53}], "agreement": {"margin": 0.02, "r²SCAN+rVV10 against RPBE": {"on_each_member's_sign": {"agree": 5, "disagree": 0}, "on_each_pair's_order": {"agree": 10, "disagree": 0}, "mean_difference": 0.215, "mean_absolute_difference_as_percent_of_the_mean_size": 20.0, "mean_absolute_difference_in_changes_between_members_as_percent_of_their_mean_size": 10.2}, "PBEsol against RPBE": {"on_each_member's_sign": {"agree": 4, "disagree": 0}, "on_each_pair's_order": {"agree": 6, "disagree": 0}, "mean_difference": 0.286, "mean_absolute_difference_as_percent_of_the_mean_size": 26.6, "mean_absolute_difference_in_changes_between_members_as_percent_of_their_mean_size": 12.0}}}, {"quantity": "adsorption energy, in eV", "methods_and_checks": ["Plane-wave PAW in the DFT code. Sites and paths were searched on a learned potential that was corrected to each member's first method, and were converged in every semilocal one, while any hybrid's values are single points. An adsorption energy is from the clean slab and the free atom, and is negative where the atom binds. Against 26 measured adsorption energies of metal atoms, nearly all on metals, r²SCAN+rVV10's median error is 26% (0.53 eV; always guessing the measured median gives 15%), and it binds too strongly in 21. That misses our mark of 10%."], "members": [{"member": "Fe(100)", "RPBE": -6.176, "r²SCAN+rVV10": -6.356}, {"member": "Nb(100)", "note": "Its own record lists a doubt.", "r²SCAN+rVV10": -8.414, "PBEsol": -9.023, "RPBE": -7.934}, {"member": "Mo(100)", "note": "Its own record lists a doubt.", "PBEsol": -8.198, "r²SCAN+rVV10": -7.379, "RPBE": -7.068}, {"member": "Ta(100)", "r²SCAN+rVV10": -8.358, "PBEsol": -8.883, "RPBE": -7.806}, {"member": "W(100)", "note": "Its own record lists a doubt.", "r²SCAN+rVV10": -7.275, "PBEsol": -7.929, "RPBE": -6.799}], "agreement": {"margin": 0.02, "all methods": {"on_each_member's_sign": {"agree": 5, "disagree": 0}, "on_each_pair's_order": {"agree": 10, "disagree": 0}}, "r²SCAN+rVV10 against RPBE": {"on_each_member's_sign": {"agree": 5, "disagree": 0}, "on_each_pair's_order": {"agree": 10, "disagree": 0}, "mean_difference": -0.4, "mean_absolute_difference_as_percent_of_the_mean_size": 5.6, "mean_absolute_difference_in_changes_between_members_as_percent_of_their_mean_size": 20.2}, "PBEsol against RPBE": {"on_each_member's_sign": {"agree": 4, "disagree": 0}, "on_each_pair's_order": {"agree": 6, "disagree": 0}, "mean_difference": -1.11, "mean_absolute_difference_as_percent_of_the_mean_size": 14.9, "mean_absolute_difference_in_changes_between_members_as_percent_of_their_mean_size": 4.8}}}]}